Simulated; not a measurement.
{"formula": "TlAgTe2", "space_group": "I-4m2", "property": "relaxed structure and ground state", "method": {"name": "revPBE+D3", "program": "dft", "in_general": "The crystal is relaxed with density functional theory in a plane-wave PAW code, using revPBE+D3, with spin. That is revPBE, a GGA functional, with the D3(BJ) correction for dispersion forces. DFT starts from a learned potential's guess (PET-MAD or PET-OMat) where that lies near the starting structure, and from the starting structure too where the guess goes far. A few collinear magnetic orders are tried wherever a moment survives, and the relaxation keeps the starting symmetry unless such an order lowers it. All this is at 0 K, for perfectly ordered crystals, without zero-point energy, spin–orbit coupling or a Hubbard U."}, "caution": "Some of these results are doubtful; see the notes after them.", "structure": {"cell": {"a": 3.34, "c": 19.674}, "sites": [["Tl", "2a", 0, 0, 0], ["Ag", "2c", 0, 0.5, 0.25], ["Te", "4e", 0, 0, 0.3647]], "relaxed_in": "revPBE+D3", "starting_structure": "a calculated one from the Materials Project", "before_relaxation": {"space_group": "I-4m2", "cell": {"a": 3.569, "c": 19.01}, "sites": [["Tl", "2a", 0, 0, 0], ["Ag", "2c", 0, 0.5, 0.25], ["Te", "4e", 0, 0, 0.3653]]}}, "values": {"volume_Å3_per_atom": 27.43, "density_g_per_cm3": 8.59, "formation_energy_eV_per_atom": 0.006, "band_gap_eV": 0.0, "magnetic_order": "none"}, "notes_on_the_results": {"notes": ["Relaxed TlAgTe₂: space group I-4m2, 4 atoms in the primitive cell, 27.43 Å³ per atom, 8.59 g/cm³", "Neighbours: Tl has 4 Tl at 3.34 Å and 8 Te at 3.56 Å. Ag has 4 Te at 2.81 Å and 4 Ag at 3.34 Å. Te has 2 Ag at 2.81 Å (73° apart), 4 Te at 3.34 Å and 4 Tl at 3.56 Å.", "Formation energy: 0.006 eV per atom, from hcp Tl (space group P6_3/mmc), fcc Ag (space group Fm-3m) and trigonal Te (space group P3_121).", "Magnetism: no moments. No lower state came from starting with parallel spins.", "Band gap (revPBE+D3): none, so it is a metal. The density of states at the Fermi level, averaged over about 0.1 eV, is 0.36 per eV per atom."], "on_the_method": {"caveats": ["This structure dates from 1964 and is doubtful: its published cell changes greatly when it is relaxed."]}}, "run_times": {"this_calculation": ["The learned potential PET-MAD, first guess at the structure, which DFT may not use (4 atoms): 10 s on 4 vCPUs (AMD EPYC).", "revPBE+D3 single point, 4 runs (4 atoms): from 4 s (100 k-points, spin-polarised) to 11 s (288 k-points, spin-polarised, light settings) on 4 vCPUs, summing to 27 s.", "revPBE+D3 relaxation (4 atoms, 324 k-points, 12 steps): 78 s on 4 vCPUs (Intel Xeon).", "revPBE+D3 relaxation (4 atoms, 2,048 k-points, 8 steps): 34 s on 16 vCPUs (AMD EPYC).", "revPBE+D3 single point with band energies (4 atoms, 400 k-points, bands at 198 k-points): 20 s on 4 vCPUs (Intel Xeon).", "s-dftd3, D3 dispersion energies at several volumes (4 atoms): 1 s on 4 vCPUs (AMD EPYC).", "Together these used 18 vCPU-minutes."]}}